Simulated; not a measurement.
{"formula": "Ag2O3", "space_group": "Fdd2", "property": "point defect", "of": {"defect": "N on O's site", "site": ["O", "16b", 0.0173, 0.3323, 0.1199]}, "method": {"name": "HSE06 supercell at one k-point, with the atoms held where r²SCAN left them after a search in PBEsol, and corrected for its size", "program": "VASP 6.6.1, with our DFT code for the band gap and the permittivities, and pydefect 0.10.1 for the correction"}, "notes": ["Charges from +1 to −1 were calculated, in a supercell of 80 atoms whose images lie 10.5 Å apart. There, at one mean-value k-point, away from Γ, VASP relaxed eleven defect structures with PBEsol, and then, with r²SCAN, the best at each charge that the defect held. A relaxation stops, often at its first step in the second functional, once it is predicted to gain under 4 meV more in the first or 8 meV in the second, and that gain is counted. One that runs out of steps may have up to 50 meV left. The size correction (after Kumagai and Oba) uses a static permittivity of 9.2 to 15.6 by axis. Of two sites it is on the one that is lowest at a charge of −1, by 0.28 eV in PBEsol. Its other charges were started only there, and on another site its levels may differ.", "Only the nearest neighbours are listed, so longer bonds may be left out.", "The remaining notes are on the crystal's structure and ground state.", "In our tests on oxides and fluorides of Cu or Ag that is beyond divalent, the gap in r²SCAN was typically 45 to 65% narrower than HSE06's, which may itself be too wide."], "caution": "Some of these results are doubtful; see the notes after them.", "values": {"host_band_gap_eV": 1.75, "stable_charges": [1, 0], "transition_levels": [{"charges": "+1/0", "above_valence_band_eV": 0.76, "below_conduction_band_eV": 0.99}]}, "structure": {"cell": {"a": 10.495, "b": 12.902, "c": 3.695}, "sites": [["Ag", "16b", 0.1175, 0.2035, 0], ["O", "8a", 0, 0, 0.0864], ["O", "16b", 0.0173, 0.3323, 0.1199]], "relaxed_in": "r²SCAN", "starting_structure": "a measured one from the Crystallography Open Database"}, "ground_state": {"method": "r²SCAN", "program": "our DFT code", "energy_above_hull_meV_per_atom": 86, "magnetic_order": "none"}, "notes_on_the_results": {"notes": ["VASP then ran HSE06 on four of the defect's structures and on the perfect cell, with the atoms held. Those are the states that were stable in r²SCAN or might become so, and the hybrid hasn't tested any other charge. The valence-band top is the perfect cell's highest level, moved by r²SCAN's step from its k-point to the true top, and the gap of 1.8 eV is HSE06's by our DFT code.", "As the Fermi level rises through the gap, the defect's charge goes from +1 to 0. (+1/0) lies 0.76 eV above the valence-band top and 0.99 eV below the conduction-band bottom. No negative state was found to be stable in the gap (though the crossing (0/−1) lies only 0.04 eV inside the conduction band).", "Counting from the valence-band top, the study from r²SCAN's energies, in the same gap, has (+1/0) at 0.74 eV; (0/−1) at 1.71 eV.", "At a charge of 0, with one unpaired electron and 78% of the atoms' spin on one N, it has 3 Ag at 2.00 to 2.03 Å, where O had 3 Ag at 2.02 to 2.05 Å. At a charge of +1, it has 1 O at 1.29 Å and 2 Ag at 2.01 to 2.13 Å, where O had 3 Ag at 2.02 to 2.05 Å (of which 1 Ag is now 2.75 Å away), and lies 0.8 Å off the site, and one O atom has moved 0.7 Å towards the defect's site.", "At a charge of +1, HSE06 leaves a force of 1.4 eV/Å, net of any in the perfect cell, on an atom, so that state might gain up to some tenths of an eV by relaxing.", "Not every starting structure settled in the search for a distortion that traps a hole at a charge of −1, so a lower state at a charge of 0 may have been missed."], "on_the_method": {"known_error": "Only two deep acceptors' levels were checked, which were 0.06 and 0.13 eV deeper than measured."}}, "run_times": {"this_property": ["Our DFT code, r²SCAN single point (10 atoms, 81 k-points): 11 s on 4 vCPUs (AMD EPYC).", "Our DFT code, HSE06 single point with band energies (10 atoms, 192 k-points, bands at 5 k-points): 1.9 min on 16 vCPUs (AMD EPYC).", "Our DFT code, r²SCAN single point with band energies (10 atoms, 192 k-points, bands at 4 k-points): 13 s on 4 vCPUs (AMD EPYC).", "Our DFT code, r²SCAN DFPT Γ-point phonons, permittivity and Born charges with their ground state (10 atoms, 192 k-points, further k-points of its own for the field's response): 2.8 min on 4 vCPUs (Intel Xeon Platinum 8488C).", "pydefect, finite-size charge corrections, 17 runs: 2 to 3 s each on 4 vCPUs, summing to 37 s.", "Its runs, timed or not, include those on the perfect crystal, and the semilocal search for the defect's structures."]}}